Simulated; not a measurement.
{"formula": "LaCuOSe", "space_group": "P4/nmm", "property": "relaxed structure and ground state", "method": {"name": "r²SCANh", "program": "dft", "in_general": "The crystal is relaxed with density functional theory in a plane-wave PAW code, using r²SCANh, a hybrid of r²SCAN with a tenth of exact exchange, with spin. DFT starts from a learned potential's guess (PET-MAD or PET-OMat) where that lies near the starting structure, and from the starting structure too where the guess goes far. A few collinear magnetic orders are tried wherever a moment survives, and the relaxation keeps the starting symmetry unless such an order lowers it. All this is at 0 K, for perfectly ordered crystals, without zero-point energy, spin–orbit coupling, a Hubbard U or long-range dispersion forces. Here r²SCAN relaxes each crystal first and searches its magnetic orders. r²SCANh then relaxes it again on a coarser k-mesh, and its energy is corrected to the usual mesh by the change that r²SCAN shows between the two. That leaves an error of about 2 meV per atom in an insulator, and up to 20 in a metal. Where both functionals give a crystal no moments and a gap of over 0.15 eV, and r²SCAN shows that the coarser mesh displaces its structure, that is corrected in the same way."}, "values": {"volume_Å3_per_atom": 18.15, "density_g_per_cm3": 6.8, "formation_energy_eV_per_atom": -2.289, "band_gap_eV": 2.61, "least_direct_gap_eV": 2.61, "magnetic_order": "none"}, "structure": {"origin_choice": 2, "cell": {"a": 4.057, "c": 8.821}, "sites": [["La", "2c", 0.25, 0.25, 0.3604], ["Cu", "2a", 0.75, 0.25, 0], ["O", "2b", 0.75, 0.25, 0.5], ["Se", "2c", 0.25, 0.25, 0.8323]], "relaxed_in": "r²SCANh", "starting_structure": "a measured one from the Crystallography Open Database", "before_relaxation": {"space_group": "P4/nmm", "origin_choice": 2, "cell": {"a": 4.067, "c": 8.798}, "sites": [["La", "2c", 0.25, 0.25, 0.3602], ["Cu", "2a", 0.75, 0.25, 0], ["O", "2b", 0.75, 0.25, 0.5], ["Se", "2c", 0.25, 0.25, 0.8302]]}}, "measured": ["Measured at an unlisted temperature: a = 4.067 Å and c = 8.798 Å (Ueda and Hosono, Thin Solid Films 411, 115, 2002; COD 1532344). The relaxed volume is 0.2% smaller. In the measured cell, the relaxed fractional coordinates put every atom within 0.02 Å of its measured place."], "notes_on_the_results": {"notes": ["Relaxed LaCuOSe: space group P4/nmm, 8 atoms in the primitive cell, 18.15 Å³ per atom, 6.80 g/cm³", "Neighbours: La has 4 O at 2.37 Å and 4 Se at 3.33 Å [1 more Se at 4.16 Å]. Cu has 4 Se at 2.51 Å and 4 Cu at 2.87 Å [CuSe₄ tetrahedron]. O has 4 La at 2.37 Å. Se has 4 Cu at 2.51 Å and 4 La at 3.33 Å. The shortest La–Cu distance is 3.77 Å and La–La 3.78 Å.", "Formation energy: −2.289 eV per atom, from double hcp La (space group P6_3/mmc), fcc Cu (space group Fm-3m), O₂ molecules and trigonal Se (space group P3_121).", "Magnetism: no moments.", "r²SCAN had relaxed the crystal to 18.14 Å³ per atom.", "Band gap (r²SCANh): 2.61 eV, direct, at Γ. On this structure r²SCAN's gap is 1.86 eV, and direct."]}, "run_times": {"this_calculation": ["r²SCAN single point, 4 runs (8 atoms): from 4 s (75 k-points) to 8 s (294 k-points) on 4 vCPUs (AMD EPYC), summing to 26 s.", "r²SCAN relaxation (8 atoms, 64 k-points, 5 steps): 7 s on 4 vCPUs (AMD EPYC).", "r²SCANh relaxation (8 atoms, 75 k-points, 4 steps): 25 s on 16 vCPUs (AMD EPYC).", "r²SCAN single point with band energies, 2 runs (8 atoms, 64 k-points): 5 s (bands at 3 k-points) and 10 s (bands at 63 k-points) on 4 vCPUs (AMD EPYC).", "r²SCANh single point with band energies (8 atoms, 64 k-points, bands at 3 k-points): 14 s on 16 vCPUs (AMD EPYC).", "Together these used 14 vCPU-minutes."]}}